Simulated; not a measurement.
{"formula": "NiRhO2", "space_group": "Pmmm", "property": "orbital make-up of the electronic states", "method": {"name": "r²SCAN+U (U = 2.4 eV on Ni), with Löwdin's projections of the states", "program": "our DFT code", "known_error": "In our tests on eleven compounds of Cr to Ni, VASP's U, which acts on other orbitals than our DFT code's, gave the d states 1 to 9 points more of the valence edge, in one made the lowest empty state another band's, and moved the d states' centre up by up to 0.4 eV and the anion's p down by up to 0.6 in the five where those were compared, while another choice of orbitals often changes a share by 10 to 60% of itself."}, "notes": ["Our DFT code projects the states on free atoms' orbitals, made orthogonal by Löwdin's method, and our own script averages over energy, so counts and shares are approximate.", "A shell's centre is the mean energy of the middle 80% of its filled states, over all its element's atoms, and its marks are the means around their 10% and 90% points. Its count includes its share of the bonds, so a formally empty shell has one too.", "What a shell has below the lowest energy that is counted, as in the 2s bands of N, O and F, is left out, so its count can be short.", "Energies are from the Fermi level, and states are counted down to −12 eV. A shell may have gaps between its marks, so its centre is a mean and needn't be a level. Weight in a distant band can pull a mark far out, and the centre too.", "The U lowers the filled states of the shell that it acts on and raises the empty ones, so these figures depend on its size.", "Densities of states are of both spins, and are converged to about 5%, except beside narrow peaks and in dips. Those at the Fermi level are averaged over about 0.1 eV, so beside a steep edge they take in its tail.", "The rest of the states lies in shells that aren't named, such as most elements' outer s, or in no orbital, as between the atoms. Most metals' empty p shells aren't projected on, so their neighbours' counts and shares take in part of that weight."], "caution": "The crystal's structure or ground state is in some doubt; see the notes after the results.", "structure": {"cell": {"a": 2.708, "b": 3.086, "c": 5.158}, "sites": [["Ni", "1a", 0, 0, 0], ["Rh", "1h", 0.5, 0.5, 0.5], ["O", "2s", 0.5, 0, 0.2461]], "relaxed_in": "r²SCAN+U (U = 2.4 eV on Ni)", "starting_structure": "a calculated one from the Alexandria database"}, "values": {"filled_shells": {"Ni 3d": {"electrons_per_atom": 8.5, "centre_eV": -2.15, "lower_mark_eV": -5.6, "upper_mark_eV": -0.8}, "Rh 4d": {"electrons_per_atom": 7.6, "centre_eV": -2.01, "lower_mark_eV": -6.3, "upper_mark_eV": -0.4}, "O 2p": {"electrons_per_atom": 4.9, "centre_eV": -5.36, "lower_mark_eV": -7.3, "upper_mark_eV": -1.8}}, "states_at_the_fermi_level_per_eV_per_atom": 0.44, "mean_states_per_eV_per_atom_in_ranges_from_the_fermi_level": {"−1.5 to 0 eV": 1.24, "−0.3 to 0 eV": 0.63, "0 to 0.3 eV": 0.26, "0 to 1.5 eV": 0.13}, "shares_at_the_fermi_level_percent": {"Rh 4d": 63, "O 2p": 17, "Ni 3d": 15, "the rest": 4}, "states_at_the_fermi_level_per_eV_per_atom_of_its_element": {"Ni 3d": 0.27, "Rh 4d": 1.1, "O 2p": 0.15}}, "ground_state": {"method": "r²SCAN+U", "program": "our DFT code", "energy_above_hull_meV_per_atom": 176, "magnetic_order": "none"}, "notes_on_the_results": {"notes": ["Within 1.5 eV of the Fermi level the density of states, per eV and atom and averaged over about 0.1 eV, is highest (1.75) at −0.45 eV. It stays above half of that from −2.58 to −0.23 eV, which reaches beyond those 1.5 eV. Within 1.5 eV of the Fermi level it is lowest (0.068) at +0.65 eV.", "The remaining notes are on the crystal's structure and ground state.", "Another structure of this formula, one from Alexandria in space group R-3m, lies 42 meV per atom below the crystal.", "The crystal comes out as a metal with its U, which suits insulators: a U favours moments, and an order of charges or orbitals that would open a gap can be missed."]}, "run_times": {"this_property": ["Our DFT code, r²SCAN+U single point with density of states (4 atoms, 1,092 k-points, 6,552-point k-mesh for the density of states): 37 s on 4 vCPUs (AMD EPYC)."]}}